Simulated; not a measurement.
{"title": "AsH₃(g) → AsH₂* + H*, at the two atoms of one dimer (bare Ge and bare Ge) on Si(001)-2×1, with its top two layers of Ge", "sort": "dissociative adsorption", "process": "epitaxy on Si from the vapour, or its doping, pretreatment or contamination", "equation": "AsH₃(g) → AsH₂* + H*", "surface": "Si(001)-2×1, with its top two layers of Ge: rows of dimers, eight to a cell. It is clean. The site is the two atoms of one dimer (Ge and Ge), which are bare. In the equation, * marks a group on the surface.", "molecules": ["arsine"], "series": [{"series": "dissociative adsorption, as the top layers change (reaction: AsH₃(g) → AsH₂* + H*; crystal: Si; face: (001)-2×1; cover of the other sites: none; site: the two atoms of one dimer)", "what_changes": "the top layers", "here": "with its top two layers of Ge, at the two atoms of one dimer (bare Ge and bare Ge)"}, {"series": "dissociative adsorption, as the reaction changes (crystal: Si; face: (001)-2×1; cover of the other sites: none; top layers: with its top two layers of Ge; at the two atoms of one dimer (bare Ge and bare Ge))", "what_changes": "the reaction", "here": "AsH₃(g) → AsH₂* + H*"}], "method": {"slab": "The slab has 7 atomic layers, and was built at the bulk's r²SCAN+rVV10 lattice constants. Its lowest two layers are held, as is the underside's ending of H. The top's reconstruction and cover were chosen, and weren't tested against others. For this record DFT relaxed all but the 64 held atoms of the slab's 144 (Ge₃₂Si₈₀H₃₂), in a periodic cell of 15.37 by 15.37 Å at 90° (2.36 nm²) that is 25 Å high.", "dft": "Plane-wave PAW DFT in our DFT code, with a cutoff of 510 eV (around which the plane waves fade out), the single k-point (0.25, 0.25), Gaussian smearing of 0.02 eV and a dipole correction. Each gas is one molecule in a box, at the same cutoff. Structures were converged on r²SCAN+rVV10's own forces, to 0.03 eV/Å unless a doubt says otherwise, by our optimiser, in which a learned potential only chooses the next point. Each energy is then a single point with a search for lower electronic states, magnetic ones included. The values in HSE06-D3(BJ), rev-vdW-DF2 and RPBE are such single points on r²SCAN+rVV10's structures, and not those methods' own minima or saddles. RPBE has no dispersion term, so can put a state that dispersion binds, as it does a large adsorbed molecule, far too high.", "search": "Paths were searched with the potential PET-MAD (PET-MAD-S 1.6, learned from r²SCAN without spin), with D3(BJ) added. From 2 choices of reacting atoms it relaxed 215 poses with the bonds half made, tried to climb from 25 of them to saddles, and drove the bonds from 20 other starts, and found 42 paths, repeats included. Some of those tries were on this slab with its other bare atoms of group IV capped by H, since the potential can let them catch the fragments. A saddle from there was only a first guess on the bare slab. 4 of the lowest paths were then tried in DFT. The record gives one that runs downhill from the gas if there is one, and otherwise the lowest, preferring those without side reactions. Each saddle has a negative curvature in DFT, and was followed down on both sides. A lower path, or another reaction altogether, may exist. Any barrier between the gas and the path's start wasn't searched for in DFT.", "zero_point_terms": "They are harmonic, from the vibrations of 10 atoms at and around the reacting bonds, with all the others held. Each is for r²SCAN+rVV10's own states, and needn't suit a method whose value is between others.", "warnings": "The optimiser's points go through the program's interface for dynamics, which can warn of a trajectory's energy whenever the search jumps to an unrelated structure. A real change of electronic state at a given structure shows against its single point, and is then listed as a doubt."}, "known_errors": ["This sort of step missed our check against measurements. Against 3 measured activation energies of hydrides' and HCl's sticking on Si(001) and Ge(001), with zero-point terms added and the lowest of our mechanisms for each, r²SCAN+rVV10 was off by 0.33 eV on average (98% of their mean size), and too low in each. On the same structures the error was 0.26 eV (77%) in HSE06-D3(BJ), 0.21 eV (62%) in rev-vdW-DF2, 0.19 eV (57%) in RPBE. An apparent activation energy of sticking is only a rough measure of the saddle's energy from the gas.", "In 94 random steps of this kind, a second search with two to four times the tries found a path more than 0.1 eV lower, or one with no barrier, in 6, where barriers averaged 1.0 eV. Six slower ones hadn't ended, and neither search can find a mechanism that wasn't among its routes.", "On our structures, mostly of non-metals, VASP's single points repeated 133 of r²SCAN+rVV10's barriers to 0.008 eV on average (1% of their mean size), and 159 reaction energies to 0.012 eV (1%). A finer k-mesh moved such values by under 0.01 eV on average (under 1%), and by 0.17 eV at most.", "Energies are electronic ones, extrapolated to no smearing, with no zero-point, thermal or entropy terms and no spin–orbit coupling. They hold for this slab and coverage, and the slab's size wasn't varied for this case."], "reacting_bonds": {"site_and_mechanism": "AsH₂ goes to a surface Ge atom and H to the other", "bonds_to_form": ["As145–Ge11", "H146–Ge12"], "bonds_to_break": ["As145–H146"]}, "outcome": "One saddle was found on the path.", "values": [{"quantity": "barrier", "definition": "The energy of the saddle less that of the path's start.", "eV": {"r²SCAN+rVV10": 0.79, "HSE06-D3(BJ)": 0.91, "rev-vdW-DF2": 0.81, "RPBE": 0.79}, "agreement": "The slab's 3 methods with dispersion span 0.12 eV, or 15% of r²SCAN+rVV10's value.", "zero_point_term_to_add_eV": {"r²SCAN+rVV10": -0.09}}, {"quantity": "saddle's energy from the gas", "definition": "The energy of the saddle less that of the reactants apart. It's negative where the saddle lies below the gas's level.", "eV": {"r²SCAN+rVV10": -0.05, "HSE06-D3(BJ)": -0.1, "rev-vdW-DF2": 0.16, "RPBE": 0.61}, "agreement": "The slab's 3 methods with dispersion disagree on the sign, and span 0.26 eV. RPBE, without dispersion, has the opposite sign to r²SCAN+rVV10.", "zero_point_term_to_add_eV": {"r²SCAN+rVV10": -0.03}}, {"quantity": "reverse barrier", "definition": "The energy of the saddle less that of the path's end.", "eV": {"r²SCAN+rVV10": 1.69, "HSE06-D3(BJ)": 1.73, "rev-vdW-DF2": 1.54, "RPBE": 1.55}, "agreement": "The slab's 3 methods with dispersion span 0.19 eV, or 11% of r²SCAN+rVV10's value.", "zero_point_term_to_add_eV": {"r²SCAN+rVV10": -0.08}}, {"quantity": "adsorption energy", "definition": "The energy of the path's start less that of the reactants apart. It's negative where the gas binds. In that state Ge11–As145 formed already, though none of the step's bonds has parted. Only places near the reacting sites were searched.", "eV": {"r²SCAN+rVV10": -0.85, "HSE06-D3(BJ)": -1.01, "rev-vdW-DF2": -0.64, "RPBE": -0.18}, "agreement": "The slab's 3 methods with dispersion agree on the sign, and span 0.37 eV, or 44% of r²SCAN+rVV10's value. RPBE, without dispersion, has the same sign as r²SCAN+rVV10.", "zero_point_term_to_add_eV": {"r²SCAN+rVV10": 0.06}}, {"quantity": "reaction energy", "definition": "The energy of the path's end less that of the reactants apart. It's negative where the step releases energy. The product is the minimum in which this path ends, and may not be the lowest.", "eV": {"r²SCAN+rVV10": -1.74, "HSE06-D3(BJ)": -1.83, "rev-vdW-DF2": -1.38, "RPBE": -0.95}, "agreement": "The slab's 3 methods with dispersion agree on the sign, and span 0.45 eV, or 26% of r²SCAN+rVV10's value. RPBE, without dispersion, has the same sign as r²SCAN+rVV10.", "zero_point_term_to_add_eV": {"r²SCAN+rVV10": 0.04}}], "rate_constants": {"about": "log₁₀ of rates in s⁻¹ over one saddle at one site, by harmonic transition-state theory. Each takes its method's energies, and r²SCAN+rVV10's quantum vibrations of the atoms that the zero-point terms cover, with those under 50 cm⁻¹ raised to that. The spread is that of the methods with dispersion. It isn't the whole error, since tunnelling, other paths, anharmonic motion and the other atoms' entropy are left out. None is given where a barrier is too low for the theory, or from a molecule that the method binds by under 3kT. They haven't been checked against measurements, and aren't rates of growth or etching.", "tables": [{"of": "From the gas over the saddle. It's for a free site and an ideal gas at 1 Torr, and holds while adsorbed molecules mostly desorb again. None is given where they would mostly fill the site.", "rates": [{"celsius": 400, "log10_per_second": {"r²SCAN+rVV10": 2.5, "HSE06-D3(BJ)": 2.9, "rev-vdW-DF2": 0.9, "RPBE": -2.5}, "spread_in_decades": 2.0}, {"celsius": 600, "log10_per_second": {"r²SCAN+rVV10": 2.5, "HSE06-D3(BJ)": 2.8, "rev-vdW-DF2": 1.3, "RPBE": -1.3}, "spread_in_decades": 1.5}, {"celsius": 800, "log10_per_second": {"r²SCAN+rVV10": 2.6, "HSE06-D3(BJ)": 2.8, "rev-vdW-DF2": 1.6, "RPBE": -0.5}, "spread_in_decades": 1.2}, {"celsius": 1000, "log10_per_second": {"r²SCAN+rVV10": 2.7, "HSE06-D3(BJ)": 2.9, "rev-vdW-DF2": 1.8, "RPBE": 0.0}, "spread_in_decades": 1.1}]}, {"of": "From the path's start over the saddle. The molecule can desorb instead, so this doesn't rank gases by how readily they react.", "rates": [{"celsius": 400, "log10_per_second": {"r²SCAN+rVV10": 7.0, "HSE06-D3(BJ)": 6.1, "rev-vdW-DF2": 6.9, "RPBE": null}, "spread_in_decades": 0.9}, {"celsius": 600, "log10_per_second": {"r²SCAN+rVV10": 8.2, "HSE06-D3(BJ)": 7.6, "rev-vdW-DF2": 8.2, "RPBE": null}, "spread_in_decades": 0.6}, {"celsius": 800, "log10_per_second": {"r²SCAN+rVV10": 9.0, "HSE06-D3(BJ)": 8.5, "rev-vdW-DF2": 9.0, "RPBE": null}, "spread_in_decades": 0.5}, {"celsius": 1000, "log10_per_second": {"r²SCAN+rVV10": 9.6, "HSE06-D3(BJ)": 9.1, "rev-vdW-DF2": 9.5, "RPBE": null}, "spread_in_decades": 0.5}]}, {"of": "Backwards from the path's end over the saddle.", "rates": [{"celsius": 400, "log10_per_second": {"r²SCAN+rVV10": 0.8, "HSE06-D3(BJ)": 0.5, "rev-vdW-DF2": 1.8, "RPBE": 1.8}, "spread_in_decades": 1.3}, {"celsius": 600, "log10_per_second": {"r²SCAN+rVV10": 3.6, "HSE06-D3(BJ)": 3.4, "rev-vdW-DF2": 4.4, "RPBE": 4.4}, "spread_in_decades": 1.0}, {"celsius": 800, "log10_per_second": {"r²SCAN+rVV10": 5.4, "HSE06-D3(BJ)": 5.2, "rev-vdW-DF2": 6.0, "RPBE": 6.0}, "spread_in_decades": 0.8}, {"celsius": 1000, "log10_per_second": {"r²SCAN+rVV10": 6.6, "HSE06-D3(BJ)": 6.4, "rev-vdW-DF2": 7.2, "RPBE": 7.1}, "spread_in_decades": 0.8}]}]}, "states": {"about": "All of these are r²SCAN+rVV10's, unless a key names another method. An atom's number is its place in the cell, and a bonded neighbour is any atom within about 1.3 times the sum of the covalent radii, which at a saddle can be a mere contact. Energies count from the surface before the step, with any arriving gas far away. An imaginary wavenumber is from DFT's curvature along a direction that the optimiser's model gave, so its size is a lower limit. Stiff vibrations are the harmonic ones above 1300 cm⁻¹, of the atoms around the reacting bonds alone. Bader's charges are left out where their basins were doubtful, and on a slab with covalent bonds between like atoms, where their signs can mislead. Löwdin's are on another scale, and are too positive by the electrons that their orbitals miss, as their mean shows. A slab's gap and edges are those of the whole thin slab at its k-points, surface states and underside included, so they aren't the material's own. Those points omit Γ, so they can overstate even the slab's gap, and serve only to compare states. Where a molecule has no bound empty level, its LUMO is a state of its box. The dipole is the whole cell's, and is positive where its positive end is on top.", "in_order": [{"state": "the surface before the step", "is": "a minimum", "bonded_neighbours_Å": {"Ge11": "Ge27 2.40, Ge23 2.40, Ge12 2.52", "Ge12": "Ge24 2.50, Ge28 2.50, Ge11 2.52"}, "loewdin_charges_e": {"Ge11": 0.23, "Ge12": -0.08, "mean of all atoms": 0.04}, "gap_eV": {"r²SCAN+rVV10": 0.76, "HSE06-D3(BJ)": 1.14}, "band_edges_from_the_vacuum_eV": {"r²SCAN+rVV10": {"highest_filled": -5.04, "lowest_empty": -4.28}, "HSE06-D3(BJ)": {"highest_filled": -5.16, "lowest_empty": -4.02}}, "dipole_e_Å": 0.0}, {"state": "the arriving gas", "is": "a molecule of AsH₃", "lengths_Å": {"As145–H146": 1.52}, "stiff_vibrations_per_cm": [2189, 2204, 2204], "bonded_neighbours_Å": {"As145": "H148 1.52, H147 1.52, H146 1.52", "H146": "As145 1.52"}, "loewdin_charges_e": {"As145": 0.09, "H146": 0.03, "mean of all atoms": 0.04}, "homo_lumo_gap_eV": {"r²SCAN+rVV10": 6.79, "HSE06-D3(BJ)": 6.85}}, {"state": "the path's start", "is": "a minimum", "energy_eV": -0.85, "lengths_Å": {"As145–Ge11": 2.52, "H146–Ge12": 4.47, "As145–H146": 1.5}, "stiff_vibrations_per_cm": [2095, 2249, 2268], "bonded_neighbours_Å": {"Ge11": "Ge23 2.43, Ge27 2.43, Ge12 2.57, As145 2.52", "Ge12": "Ge28 2.50, Ge24 2.50, Ge11 2.57", "As145": "H146 1.50, H148 1.50, H147 1.51, Ge11 2.52", "H146": "As145 1.50"}, "loewdin_charges_e": {"Ge11": 0.07, "Ge12": -0.11, "As145": 0.41, "H146": 0.06, "mean of all atoms": 0.04}, "gap_eV": {"r²SCAN+rVV10": 0.77, "HSE06-D3(BJ)": 1.15}, "dipole_e_Å": 0.42}, {"state": "the saddle", "is": "a saddle", "energy_eV": -0.05, "lengths_Å": {"As145–Ge11": 2.47, "H146–Ge12": 1.99, "As145–H146": 1.71}, "angles_deg": {"H146–As145–Ge11": 83, "As145–H146–Ge12": 119}, "imaginary_wavenumber_per_cm": 859, "stiff_vibrations_per_cm": [2103, 2238], "bonded_neighbours_Å": {"Ge11": "Ge23 2.41, Ge27 2.41, Ge12 2.53, As145 2.47", "Ge12": "Ge24 2.45, Ge28 2.45, Ge11 2.53", "As145": "H148 1.50, H147 1.52, H146 1.71, Ge11 2.47", "H146": "As145 1.71"}, "loewdin_charges_e": {"Ge11": 0.04, "Ge12": -0.1, "As145": 0.24, "H146": 0.05, "mean of all atoms": 0.04}, "gap_eV": {"r²SCAN+rVV10": 0.79, "HSE06-D3(BJ)": 1.18}, "dipole_e_Å": 0.3}, {"state": "the path's end", "is": "a minimum", "energy_eV": -1.74, "lengths_Å": {"As145–Ge11": 2.44, "H146–Ge12": 1.54, "As145–H146": 4.04}, "stiff_vibrations_per_cm": [2061, 2120, 2146], "bonded_neighbours_Å": {"Ge11": "Ge23 2.43, Ge27 2.43, Ge12 2.48, As145 2.44", "Ge12": "H146 1.54, Ge28 2.42, Ge24 2.42, Ge11 2.48", "As145": "H148 1.52, H147 1.52, Ge11 2.44", "H146": "Ge12 1.54"}, "loewdin_charges_e": {"Ge11": 0.08, "Ge12": 0.11, "As145": 0.04, "H146": -0.01, "mean of all atoms": 0.04}, "gap_eV": {"r²SCAN+rVV10": 0.79, "HSE06-D3(BJ)": 1.17}, "dipole_e_Å": 0.0}]}, "structures": {"about": "Positions in Å of the reacting groups and the atoms that hold them, with the vacuum along +z. The slab is periodic in its plane, so two bonded atoms may be printed a cell apart. The minima and saddles are r²SCAN+rVV10's.", "the path's start": "Ge11 8.54 7.69 14.86; Ge12 11.01 7.69 15.56; Ge23 7.76 5.64 13.80; Ge24 11.45 5.92 13.85; Ge27 7.77 9.74 13.81; Ge28 11.46 9.46 13.84; As145 7.20 7.70 17.00; H146 7.43 6.63 18.02; H147 5.70 7.61 16.84; H148 7.30 8.92 17.87", "the saddle": "Ge11 8.40 7.68 14.87; Ge12 10.88 7.68 15.33; Ge23 7.75 5.61 13.82; Ge24 11.47 5.85 13.82; Ge27 7.75 9.76 13.84; Ge28 11.48 9.53 13.83; As145 8.39 7.59 17.33; H146 10.08 7.40 17.14; H147 7.33 6.99 18.24; H148 8.34 9.02 17.79", "the path's end": "Ge11 8.28 7.68 15.09; Ge12 10.76 7.69 15.12; Ge23 7.77 5.67 13.83; Ge24 11.46 5.79 13.79; Ge27 7.77 9.70 13.84; Ge28 11.46 9.58 13.79; As145 7.46 7.53 17.38; H146 11.40 7.69 16.52; H147 6.02 7.48 16.90; H148 7.41 9.05 17.51"}, "run_times": ["relaxations with the learned potential PET-MAD and D3(BJ) (144 atoms): 44 s on 8 vCPUs (AMD EPYC).", "r²SCAN+rVV10 relaxation in our DFT code, with the learned potential PET-MAD choosing the steps, 4 runs (144 to 148 atoms): 75 to 171 s each on 16 vCPUs (AMD EPYC).", "r²SCAN+rVV10 single point in our DFT code, with a search for lower electronic states, 7 runs (144 to 148 atoms): 101 to 272 s each on 16 vCPUs (AMD EPYC).", "search for the step's paths with the learned potential PET-MAD and D3(BJ), 2 runs (148 to 162 atoms): 2,040 to 3,385 s each on 16 vCPUs (AMD EPYC).", "r²SCAN+rVV10 relaxation of a molecule in our DFT code, with the learned potential PET-MAD choosing the steps (4 atoms): 14 s on 8 vCPUs (AMD EPYC).", "r²SCAN+rVV10 single point of a molecule in our DFT code, with a search for lower electronic states (4 atoms): 15 s on 8 vCPUs (AMD EPYC).", "r²SCAN+rVV10 search for saddles and their ends in our DFT code, with the learned potential PET-MAD choosing the steps (148 atoms): 1,815 s on 16 vCPUs (AMD EPYC).", "rev-vdW-DF2 single point of a molecule in our DFT code, with a search for lower electronic states (4 atoms): 11 s on 8 vCPUs (AMD EPYC).", "RPBE single point of a molecule in our DFT code, with a search for lower electronic states (4 atoms): 7 s on 8 vCPUs (AMD EPYC).", "HSE06-D3(BJ) single point of a molecule in our DFT code, with a search for lower electronic states (4 atoms): 12 s on 8 vCPUs (AMD EPYC).", "rev-vdW-DF2 single point in our DFT code, with a search for lower electronic states (144 atoms): 106 s on 16 vCPUs (AMD EPYC).", "RPBE single point in our DFT code, with a search for lower electronic states (144 atoms): 104 s on 16 vCPUs (AMD EPYC).", "HSE06-D3(BJ) single point in our DFT code, with a search for lower electronic states (144 atoms): 28 s on one H200.", "rev-vdW-DF2 single points on 3 structures in our DFT code, with a search for lower electronic states (148 atoms): 434 s on 16 vCPUs (AMD EPYC).", "RPBE single points on 3 structures in our DFT code, with a search for lower electronic states (148 atoms): 335 s on 16 vCPUs (AMD EPYC).", "HSE06-D3(BJ) single points on 3 structures in our DFT code, with a search for lower electronic states (148 atoms): 73 s on one H200.", "r²SCAN+rVV10 force constants by finite differences in our DFT code, 4 runs (144 to 148 atoms): 527 to 1,252 s each on 16 vCPUs (AMD EPYC).", "r²SCAN+rVV10 force constants by finite differences in our DFT code (4 atoms): 38 s on 8 vCPUs (AMD EPYC)."]}